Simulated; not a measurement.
{"series": "exchange with a surface group, as the site's atoms change (reaction: SiH₄(g) + Cl* → SiH₃* + HCl(g); crystal: Si; face: (001)-2×1; cover of the other sites: Cl)", "what_changes": "the site's atoms", "about": "These values are gathered from the members' own records, and the series may have further members that aren't given here. A pair of members is compared in the methods that have both. The methods disagree on it if two put it in opposite orders, each by more than any stated margin, and it's otherwise too close to tell if one is within that margin. Signs are counted likewise. A percentage is null where the mean size is within the margin. Agreement between methods doesn't show that they're right.", "quantities": [{"quantity": "the barrier from the lowest earlier minimum on the surface to the saddle, in eV", "methods_and_checks": [{"for": ["at a surface Ge atom next to Ge", "at a surface Ge atom next to Si"], "about": "Plane-wave PAW DFT on slabs in the DFT code, with no zero-point terms. A learned potential proposed the structures, r²SCAN+rVV10 converged them, and any other method is a single point on those. This sort of step hasn't been checked against measurements. Where 17 of our saddles' energies from the gas were set against experiments, mostly for small molecules on silicon and metals, r²SCAN+rVV10 was off by 0.38 eV on average (70% of their mean size), and too low in 16. On the same structures the error was 0.30 eV (55%) in rev-vdW-DF2, 0.28 eV (51%) in RPBE. RPBE has no dispersion term, so can put a state that dispersion binds, as it does a large adsorbed molecule, far too high. The methods' agreement is therefore also counted without it."}, {"for": ["at a surface Si atom"], "about": "Plane-wave PAW DFT on slabs in the DFT code, with no zero-point terms. A learned potential proposed the structures, r²SCAN+rVV10 converged them, and any other method is a single point on those. This sort of step hasn't been checked against measurements. Where 17 of our saddles' energies from the gas were set against experiments, mostly for small molecules on silicon and metals, r²SCAN+rVV10 was off by 0.38 eV on average (70% of their mean size), and too low in 16. On the same structures the error was 0.30 eV (55%) in rev-vdW-DF2, 0.28 eV (51%) in RPBE. RPBE has no dispersion term, so can put a state that dispersion binds, as it does a large adsorbed molecule, far too high. The methods' agreement is therefore also counted without it. A value “on a cluster” is a hybrid's on the slab, corrected to the named method on a cluster that is cut from it, and so isn't independent of that hybrid's."}], "members": [{"member": "at a surface Ge atom next to Ge", "note": "Its own record lists a doubt.", "r²SCAN+rVV10": 1.59, "HSE06-D3(BJ)": 1.57, "rev-vdW-DF2": 1.49, "RPBE": 2.24, "ωB97M-V": 1.7}, {"member": "at a surface Ge atom next to Si", "note": "Only a later part of the step has a saddle."}, {"member": "at a surface Si atom", "note": "Its own record lists a doubt.", "r²SCAN+rVV10": 1.89, "CCSD(T) on a cluster": 2.06, "HSE06-D3(BJ)": 1.86, "rev-vdW-DF2": 1.78, "RPBE": 2.51, "ωB97M-V": 2.02}], "agreement": {"margin": 0.03, "all methods but RPBE and CCSD(T) on a cluster": {"on_each_member's_sign": {"agree": 2, "disagree": 0}, "on_each_pair's_order": {"agree": 1, "disagree": 0}}, "all methods": {"on_each_member's_sign": {"agree": 2, "disagree": 0}, "on_each_pair's_order": {"agree": 1, "disagree": 0}}, "HSE06-D3(BJ) against r²SCAN+rVV10": {"on_each_member's_sign": {"agree": 2, "disagree": 0}, "on_each_pair's_order": {"agree": 1, "disagree": 0}, "mean_difference": -0.025, "mean_absolute_difference_as_percent_of_the_mean_size": 1.4, "mean_absolute_difference_in_changes_between_members_as_percent_of_their_mean_size": 3.3}, "rev-vdW-DF2 against r²SCAN+rVV10": {"on_each_member's_sign": {"agree": 2, "disagree": 0}, "on_each_pair's_order": {"agree": 1, "disagree": 0}, "mean_difference": -0.105, "mean_absolute_difference_as_percent_of_the_mean_size": 6.0, "mean_absolute_difference_in_changes_between_members_as_percent_of_their_mean_size": 3.3}, "ωB97M-V against r²SCAN+rVV10": {"on_each_member's_sign": {"agree": 2, "disagree": 0}, "on_each_pair's_order": {"agree": 1, "disagree": 0}, "mean_difference": 0.12, "mean_absolute_difference_as_percent_of_the_mean_size": 6.9, "mean_absolute_difference_in_changes_between_members_as_percent_of_their_mean_size": 6.7}, "RPBE against r²SCAN+rVV10": {"on_each_member's_sign": {"agree": 2, "disagree": 0}, "on_each_pair's_order": {"agree": 1, "disagree": 0}, "mean_difference": 0.635, "mean_absolute_difference_as_percent_of_the_mean_size": 36.5, "mean_absolute_difference_in_changes_between_members_as_percent_of_their_mean_size": 10.0}}}, {"quantity": "the largest rise on the whole way from the reactants to the products, any desorption included, in eV", "methods_and_checks": [{"for": ["at a surface Ge atom next to Ge", "at a surface Ge atom next to Si"], "about": "Plane-wave PAW DFT on slabs in the DFT code, with no zero-point terms. A learned potential proposed the structures, r²SCAN+rVV10 converged them, and any other method is a single point on those. This sort of step hasn't been checked against measurements. Where 17 of our saddles' energies from the gas were set against experiments, mostly for small molecules on silicon and metals, r²SCAN+rVV10 was off by 0.38 eV on average (70% of their mean size), and too low in 16. On the same structures the error was 0.30 eV (55%) in rev-vdW-DF2, 0.28 eV (51%) in RPBE. RPBE has no dispersion term, so can put a state that dispersion binds, as it does a large adsorbed molecule, far too high. The methods' agreement is therefore also counted without it."}, {"for": ["at a surface Si atom"], "about": "Plane-wave PAW DFT on slabs in the DFT code, with no zero-point terms. A learned potential proposed the structures, r²SCAN+rVV10 converged them, and any other method is a single point on those. This sort of step hasn't been checked against measurements. Where 17 of our saddles' energies from the gas were set against experiments, mostly for small molecules on silicon and metals, r²SCAN+rVV10 was off by 0.38 eV on average (70% of their mean size), and too low in 16. On the same structures the error was 0.30 eV (55%) in rev-vdW-DF2, 0.28 eV (51%) in RPBE. RPBE has no dispersion term, so can put a state that dispersion binds, as it does a large adsorbed molecule, far too high. The methods' agreement is therefore also counted without it. A value “on a cluster” is a hybrid's on the slab, corrected to the named method on a cluster that is cut from it, and so isn't independent of that hybrid's."}], "members": [{"member": "at a surface Ge atom next to Ge", "note": "Its own record lists a doubt.", "r²SCAN+rVV10": 1.59, "HSE06-D3(BJ)": 1.57, "rev-vdW-DF2": 1.49, "RPBE": 2.33, "ωB97M-V": 1.7}, {"member": "at a surface Ge atom next to Si", "note": "Only a later part of the step has a saddle."}, {"member": "at a surface Si atom", "note": "Its own record lists a doubt.", "r²SCAN+rVV10": 1.89, "CCSD(T) on a cluster": 2.06, "HSE06-D3(BJ)": 1.86, "rev-vdW-DF2": 1.78, "RPBE": 2.63, "ωB97M-V": 2.02}], "agreement": {"margin": 0.03, "all methods but RPBE and CCSD(T) on a cluster": {"on_each_member's_sign": {"agree": 2, "disagree": 0}, "on_each_pair's_order": {"agree": 1, "disagree": 0}}, "all methods": {"on_each_member's_sign": {"agree": 2, "disagree": 0}, "on_each_pair's_order": {"agree": 1, "disagree": 0}}, "HSE06-D3(BJ) against r²SCAN+rVV10": {"on_each_member's_sign": {"agree": 2, "disagree": 0}, "on_each_pair's_order": {"agree": 1, "disagree": 0}, "mean_difference": -0.025, "mean_absolute_difference_as_percent_of_the_mean_size": 1.4, "mean_absolute_difference_in_changes_between_members_as_percent_of_their_mean_size": 3.3}, "rev-vdW-DF2 against r²SCAN+rVV10": {"on_each_member's_sign": {"agree": 2, "disagree": 0}, "on_each_pair's_order": {"agree": 1, "disagree": 0}, "mean_difference": -0.105, "mean_absolute_difference_as_percent_of_the_mean_size": 6.0, "mean_absolute_difference_in_changes_between_members_as_percent_of_their_mean_size": 3.3}, "ωB97M-V against r²SCAN+rVV10": {"on_each_member's_sign": {"agree": 2, "disagree": 0}, "on_each_pair's_order": {"agree": 1, "disagree": 0}, "mean_difference": 0.12, "mean_absolute_difference_as_percent_of_the_mean_size": 6.9, "mean_absolute_difference_in_changes_between_members_as_percent_of_their_mean_size": 6.7}, "RPBE against r²SCAN+rVV10": {"on_each_member's_sign": {"agree": 2, "disagree": 0}, "on_each_pair's_order": {"agree": 1, "disagree": 0}, "mean_difference": 0.74, "mean_absolute_difference_as_percent_of_the_mean_size": 42.5, "mean_absolute_difference_in_changes_between_members_as_percent_of_their_mean_size": 0.0}}}, {"quantity": "the saddle's energy from the gas, in eV", "methods_and_checks": [{"for": ["at a surface Ge atom next to Ge", "at a surface Ge atom next to Si"], "about": "Plane-wave PAW DFT on slabs in the DFT code, with no zero-point terms. A learned potential proposed the structures, r²SCAN+rVV10 converged them, and any other method is a single point on those. This sort of step hasn't been checked against measurements. Where 17 of our saddles' energies from the gas were set against experiments, mostly for small molecules on silicon and metals, r²SCAN+rVV10 was off by 0.38 eV on average (70% of their mean size), and too low in 16. On the same structures the error was 0.30 eV (55%) in rev-vdW-DF2, 0.28 eV (51%) in RPBE. RPBE has no dispersion term, so can put a state that dispersion binds, as it does a large adsorbed molecule, far too high. The methods' agreement is therefore also counted without it."}, {"for": ["at a surface Si atom"], "about": "Plane-wave PAW DFT on slabs in the DFT code, with no zero-point terms. A learned potential proposed the structures, r²SCAN+rVV10 converged them, and any other method is a single point on those. This sort of step hasn't been checked against measurements. Where 17 of our saddles' energies from the gas were set against experiments, mostly for small molecules on silicon and metals, r²SCAN+rVV10 was off by 0.38 eV on average (70% of their mean size), and too low in 16. On the same structures the error was 0.30 eV (55%) in rev-vdW-DF2, 0.28 eV (51%) in RPBE. RPBE has no dispersion term, so can put a state that dispersion binds, as it does a large adsorbed molecule, far too high. The methods' agreement is therefore also counted without it. A value “on a cluster” is a hybrid's on the slab, corrected to the named method on a cluster that is cut from it, and so isn't independent of that hybrid's."}], "members": [{"member": "at a surface Ge atom next to Ge", "note": "Its own record lists a doubt.", "r²SCAN+rVV10": 1.45, "HSE06-D3(BJ)": 1.39, "rev-vdW-DF2": 1.36, "RPBE": 2.33, "ωB97M-V": 1.54}, {"member": "at a surface Ge atom next to Si", "note": "Only a later part of the step has a saddle."}, {"member": "at a surface Si atom", "note": "Its own record lists a doubt.", "r²SCAN+rVV10": 1.78, "CCSD(T) on a cluster": 1.93, "HSE06-D3(BJ)": 1.7, "rev-vdW-DF2": 1.67, "RPBE": 2.63, "ωB97M-V": 1.88}], "agreement": {"margin": 0.03, "all methods but RPBE and CCSD(T) on a cluster": {"on_each_member's_sign": {"agree": 2, "disagree": 0}, "on_each_pair's_order": {"agree": 1, "disagree": 0}}, "all methods": {"on_each_member's_sign": {"agree": 2, "disagree": 0}, "on_each_pair's_order": {"agree": 1, "disagree": 0}}, "HSE06-D3(BJ) against r²SCAN+rVV10": {"on_each_member's_sign": {"agree": 2, "disagree": 0}, "on_each_pair's_order": {"agree": 1, "disagree": 0}, "mean_difference": -0.07, "mean_absolute_difference_as_percent_of_the_mean_size": 4.3, "mean_absolute_difference_in_changes_between_members_as_percent_of_their_mean_size": 6.1}, "rev-vdW-DF2 against r²SCAN+rVV10": {"on_each_member's_sign": {"agree": 2, "disagree": 0}, "on_each_pair's_order": {"agree": 1, "disagree": 0}, "mean_difference": -0.1, "mean_absolute_difference_as_percent_of_the_mean_size": 6.2, "mean_absolute_difference_in_changes_between_members_as_percent_of_their_mean_size": 6.1}, "ωB97M-V against r²SCAN+rVV10": {"on_each_member's_sign": {"agree": 2, "disagree": 0}, "on_each_pair's_order": {"agree": 1, "disagree": 0}, "mean_difference": 0.095, "mean_absolute_difference_as_percent_of_the_mean_size": 5.9, "mean_absolute_difference_in_changes_between_members_as_percent_of_their_mean_size": 3.0}, "RPBE against r²SCAN+rVV10": {"on_each_member's_sign": {"agree": 2, "disagree": 0}, "on_each_pair's_order": {"agree": 1, "disagree": 0}, "mean_difference": 0.865, "mean_absolute_difference_as_percent_of_the_mean_size": 53.6, "mean_absolute_difference_in_changes_between_members_as_percent_of_their_mean_size": 9.1}}}, {"quantity": "the adsorption energy, in eV", "methods_and_checks": [{"for": ["at a surface Ge atom next to Ge", "at a surface Ge atom next to Si"], "about": "Plane-wave PAW DFT on slabs in the DFT code, with no zero-point terms. A learned potential proposed the structures, r²SCAN+rVV10 converged them, and any other method is a single point on those. This sort of step hasn't been checked against measurements. Where 17 of our saddles' energies from the gas were set against experiments, mostly for small molecules on silicon and metals, r²SCAN+rVV10 was off by 0.38 eV on average (70% of their mean size), and too low in 16. On the same structures the error was 0.30 eV (55%) in rev-vdW-DF2, 0.28 eV (51%) in RPBE. RPBE has no dispersion term, so can put a state that dispersion binds, as it does a large adsorbed molecule, far too high. The methods' agreement is therefore also counted without it."}, {"for": ["at a surface Si atom"], "about": "Plane-wave PAW DFT on slabs in the DFT code, with no zero-point terms. A learned potential proposed the structures, r²SCAN+rVV10 converged them, and any other method is a single point on those. This sort of step hasn't been checked against measurements. Where 17 of our saddles' energies from the gas were set against experiments, mostly for small molecules on silicon and metals, r²SCAN+rVV10 was off by 0.38 eV on average (70% of their mean size), and too low in 16. On the same structures the error was 0.30 eV (55%) in rev-vdW-DF2, 0.28 eV (51%) in RPBE. RPBE has no dispersion term, so can put a state that dispersion binds, as it does a large adsorbed molecule, far too high. The methods' agreement is therefore also counted without it. A value “on a cluster” is a hybrid's on the slab, corrected to the named method on a cluster that is cut from it, and so isn't independent of that hybrid's."}], "members": [{"member": "at a surface Ge atom next to Ge", "note": "Its own record lists a doubt.", "r²SCAN+rVV10": -0.13, "HSE06-D3(BJ)": -0.18, "rev-vdW-DF2": -0.13, "RPBE": 0.08, "ωB97M-V": -0.16}, {"member": "at a surface Ge atom next to Si", "note": "Its own record lists a doubt. Its path starts with one bond already parted, for which no saddle was located.", "r²SCAN+rVV10": -0.13, "HSE06-D3(BJ)": -0.18, "rev-vdW-DF2": -0.13, "RPBE": 0.08, "ωB97M-V": -0.16}, {"member": "at a surface Si atom", "note": "Its own record lists a doubt.", "r²SCAN+rVV10": -0.1, "CCSD(T) on a cluster": -0.13, "HSE06-D3(BJ)": -0.16, "rev-vdW-DF2": -0.11, "RPBE": 0.12, "ωB97M-V": -0.13}], "agreement": {"margin": 0.03, "all methods but RPBE and CCSD(T) on a cluster": {"on_each_member's_sign": {"agree": 3, "disagree": 0}, "on_each_pair's_order": {"agree": 0, "disagree": 0, "too_close_to_tell": 3}}, "all methods": {"on_each_member's_sign": {"agree": 0, "disagree": 3}, "on_each_pair's_order": {"agree": 0, "disagree": 0, "too_close_to_tell": 3}}, "HSE06-D3(BJ) against r²SCAN+rVV10": {"on_each_member's_sign": {"agree": 3, "disagree": 0}, "on_each_pair's_order": {"agree": 0, "disagree": 0, "too_close_to_tell": 3}, "mean_difference": -0.0533, "mean_absolute_difference_as_percent_of_the_mean_size": 44.4, "mean_absolute_difference_in_changes_between_members_as_percent_of_their_mean_size": null}, "rev-vdW-DF2 against r²SCAN+rVV10": {"on_each_member's_sign": {"agree": 3, "disagree": 0}, "on_each_pair's_order": {"agree": 0, "disagree": 0, "too_close_to_tell": 3}, "mean_difference": -0.00333, "mean_absolute_difference_as_percent_of_the_mean_size": 2.8, "mean_absolute_difference_in_changes_between_members_as_percent_of_their_mean_size": null}, "ωB97M-V against r²SCAN+rVV10": {"on_each_member's_sign": {"agree": 3, "disagree": 0}, "on_each_pair's_order": {"agree": 0, "disagree": 0, "too_close_to_tell": 3}, "mean_difference": -0.03, "mean_absolute_difference_as_percent_of_the_mean_size": 25.0, "mean_absolute_difference_in_changes_between_members_as_percent_of_their_mean_size": null}, "RPBE against r²SCAN+rVV10": {"on_each_member's_sign": {"agree": 0, "disagree": 3}, "on_each_pair's_order": {"agree": 0, "disagree": 0, "too_close_to_tell": 3}, "mean_difference": 0.213, "mean_absolute_difference_as_percent_of_the_mean_size": 177.8, "mean_absolute_difference_in_changes_between_members_as_percent_of_their_mean_size": null}}}, {"quantity": "the reaction energy, in eV", "methods_and_checks": [{"for": ["at a surface Ge atom next to Ge", "at a surface Ge atom next to Si"], "about": "Plane-wave PAW DFT on slabs in the DFT code, with no zero-point terms. A learned potential proposed the structures, r²SCAN+rVV10 converged them, and any other method is a single point on those. This sort of step hasn't been checked against measurements. Where 17 of our saddles' energies from the gas were set against experiments, mostly for small molecules on silicon and metals, r²SCAN+rVV10 was off by 0.38 eV on average (70% of their mean size), and too low in 16. On the same structures the error was 0.30 eV (55%) in rev-vdW-DF2, 0.28 eV (51%) in RPBE. RPBE has no dispersion term, so can put a state that dispersion binds, as it does a large adsorbed molecule, far too high. The methods' agreement is therefore also counted without it."}, {"for": ["at a surface Si atom"], "about": "Plane-wave PAW DFT on slabs in the DFT code, with no zero-point terms. A learned potential proposed the structures, r²SCAN+rVV10 converged them, and any other method is a single point on those. This sort of step hasn't been checked against measurements. Where 17 of our saddles' energies from the gas were set against experiments, mostly for small molecules on silicon and metals, r²SCAN+rVV10 was off by 0.38 eV on average (70% of their mean size), and too low in 16. On the same structures the error was 0.30 eV (55%) in rev-vdW-DF2, 0.28 eV (51%) in RPBE. RPBE has no dispersion term, so can put a state that dispersion binds, as it does a large adsorbed molecule, far too high. The methods' agreement is therefore also counted without it. A value “on a cluster” is a hybrid's on the slab, corrected to the named method on a cluster that is cut from it, and so isn't independent of that hybrid's."}], "members": [{"member": "at a surface Ge atom next to Ge", "note": "Its own record lists a doubt.", "r²SCAN+rVV10": 0.2, "HSE06-D3(BJ)": 0.08, "rev-vdW-DF2": 0.19, "RPBE": 0.32, "ωB97M-V": 0.15}, {"member": "at a surface Ge atom next to Si", "note": "Its own record lists a doubt.", "r²SCAN+rVV10": 0.23, "HSE06-D3(BJ)": 0.1, "rev-vdW-DF2": 0.21, "RPBE": 0.34, "ωB97M-V": 0.18}, {"member": "at a surface Si atom", "note": "Its own record lists a doubt.", "r²SCAN+rVV10": 0.61, "CCSD(T) on a cluster": 0.53, "HSE06-D3(BJ)": 0.46, "rev-vdW-DF2": 0.56, "RPBE": 0.68, "ωB97M-V": 0.6}], "agreement": {"margin": 0.03, "all methods but RPBE and CCSD(T) on a cluster": {"on_each_member's_sign": {"agree": 3, "disagree": 0}, "on_each_pair's_order": {"agree": 2, "disagree": 0, "too_close_to_tell": 1}}, "all methods": {"on_each_member's_sign": {"agree": 3, "disagree": 0}, "on_each_pair's_order": {"agree": 2, "disagree": 0, "too_close_to_tell": 1}}, "HSE06-D3(BJ) against r²SCAN+rVV10": {"on_each_member's_sign": {"agree": 3, "disagree": 0}, "on_each_pair's_order": {"agree": 2, "disagree": 0, "too_close_to_tell": 1}, "mean_difference": -0.133, "mean_absolute_difference_as_percent_of_the_mean_size": 38.5, "mean_absolute_difference_in_changes_between_members_as_percent_of_their_mean_size": 7.3}, "rev-vdW-DF2 against r²SCAN+rVV10": {"on_each_member's_sign": {"agree": 3, "disagree": 0}, "on_each_pair's_order": {"agree": 2, "disagree": 0, "too_close_to_tell": 1}, "mean_difference": -0.0267, "mean_absolute_difference_as_percent_of_the_mean_size": 7.7, "mean_absolute_difference_in_changes_between_members_as_percent_of_their_mean_size": 9.8}, "ωB97M-V against r²SCAN+rVV10": {"on_each_member's_sign": {"agree": 3, "disagree": 0}, "on_each_pair's_order": {"agree": 2, "disagree": 0, "too_close_to_tell": 1}, "mean_difference": -0.0367, "mean_absolute_difference_as_percent_of_the_mean_size": 10.6, "mean_absolute_difference_in_changes_between_members_as_percent_of_their_mean_size": 9.8}, "RPBE against r²SCAN+rVV10": {"on_each_member's_sign": {"agree": 3, "disagree": 0}, "on_each_pair's_order": {"agree": 2, "disagree": 0, "too_close_to_tell": 1}, "mean_difference": 0.1, "mean_absolute_difference_as_percent_of_the_mean_size": 28.8, "mean_absolute_difference_in_changes_between_members_as_percent_of_their_mean_size": 12.2}}}]}